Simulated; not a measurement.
{"subject": "A step of wet etching: the Si–N bond of Si(NH₂)₂F–NHSiH₃, attacked in water by HF₂⁻, with 1 further water molecule", "context": "The cluster is a free molecule that stands for one site of silicon nitride, with no lattice to hold it. The etchant is met in buffered and dilute HF. Clusters and etchants are crossed systematically, so this needn't be a workable etch, and one step's rate isn't a film's etch rate.", "cluster_smiles": "N[Si:1](N)(F)[NH:2][SiH3]", "etchant_smiles": "[F-:3].F", "numbered_atoms": "1 is the centre, 2 leaves it, and 3 or an atom like it attacks. Protons on N, O, S and halogens are free to move, so the names are of the starting forms.", "total_charge": -1, "method": {"search": "A learned potential (OrbMol-v2), with a correction for the solvent that we fitted to DFT, searched at random for the complexes, intermediates and saddles, with protons passing directly or by way of the other molecules. It kept only paths on which the named etchant breaks the named bond, though a water may bind the centre too, and which leave the cluster's other bonds whole. So an attack by another of the molecules, on another bond or on a capping group may be faster. Most of that search ran on a quicker network that we taught to copy the potential, which then refined the lowest. All structures are closed shells, so no path by way of radicals, or of the solid's own electrons and holes, was searched.", "structures_and_vibrations": "B3LYP-D4 in PySCF, in a C-PCM continuum of water with SMD's radii (but at least 2 Å for metals), then converged the lowest candidates, followed each saddle downhill to both its ends by relaxations in short steps, and gave the vibrations, by differences of its forces. Its basis is def2-SVP on H to F, and def2-TZVP on heavier atoms without the main groups' f functions, with diffuse functions on N, chalcogens and halogens. Every structure, vibration and energy here is from DFT or beyond. ", "energies": "Final energies are single points by PySCF, in the def2-TZVPD basis with density fitting, in SMD's continuum of water at 25 °C, with SMD18's radii for Br and I and at least 2 Å for each metal. Elements past Kr have def2's scalar-relativistic core potentials, and there is no other relativity, no spin–orbit coupling and no counterpoise correction. The second continuum is C-PCM, with 1.2 times the van der Waals radii (1.32 Å for H, and at least 2.4 Å for metals) and no surface tensions. The values in a vacuum are on the same structures. There most ions with two or more negative charges don't bind their last electrons, which only the basis holds in. CCSD(T) is a composite estimate of its basis limit in a vacuum, with ωB97M-V's solvation energy added: Hartree–Fock in quadruple zeta, MP2's correlation extrapolated from triple and quadruple zeta (both by PySCF), and Psi4's DLPNO-CCSD(T) less its local MP2 in triple zeta, with its normal cut-offs, but for a tight one on pairs and looser ones on triples. The bases are jun-cc-pV(n+d)Z for H, B to F and Al to Cl, cc-pwCVnZ for the d block, and aug-cc-pwCVnZ less its highest diffuse shell for the heavier p block, with core potentials from Cu on. The d block's outer cores and the heavier p block's d shells are correlated, and other cores are frozen. On 14 small reactions of ours, the local approximation was 0.014 eV (0.6% of their mean size) from canonical CCSD(T) on average, and at most 0.04 eV (3%), and bound every complex a little too weakly.", "charges_and_bond_orders": "Charges, Wiberg's bond orders (both in intrinsic atomic orbitals) and frontier levels are ωB97M-V's in SMD. Atoms are numbered by their lines in that point's own structure, and angles are in degrees.", "free_energies": "A free energy adds to each method's energy the zero-point and thermal terms of a rigid rotor and harmonic oscillator, with Grimme's free-rotor entropy for soft modes, at 1 mol/L. Each state is the lowest arrangement that was found for it, with no symmetry number or entropy of conformers, so values are for one bond. Changes of conformer and of hydrogen bonds, the moves of protons away from an intermediate's centre or within the reactants' and products' complexes, and a metal's uptake of water are all taken to be fast.", "barriers_and_rates": "The barrier is the largest rise in free energy along the path, from the separate reactants, their complex, or any intermediate that is reached before that rise's top. B3LYP-D4, with estimated thermal terms, judges which minima off the path are so reached. But where such a minimum seemed deep enough to raise the barrier, and its way in lay within about 30 kJ/mol of that top, ωB97M-V at 25 °C settles it for all methods. Every method's barrier is along the path that is lowest by ωB97M-V, which needn't be its own lowest. Rates are Eyring's, with no tunnelling or recrossing. The continuum is that of pure water at 25 °C at every temperature, which is a rough stand-in for a hot or concentrated bath, and its own entropy is counted in the energy. Bringing molecules together costs a gas's entropy here, so a barrier from the separate reactants probably grows too fast with temperature, by roughly 15 kJ/mol in 100 K, and these rates give no reliable activation energy."}, "known_errors": "These calculations missed their check against measurements, in every method. On 31 measured rates of molecules in water, ωB97M-V's barriers are 13 kJ/mol (17%) off on average, which is over a hundredfold in rate. It orders 49 of 53 clearly different pairs of molecules' rates rightly, but its differences are about as far off as the measured ones are large. Against 19 etch rates of Si, Ge and their compounds, each taken as one site's barrier, it's 27 kJ/mol (30%) off, and orders only 16 of 21 clear pairs rightly, so it doesn't predict selectivities. Its 22 activation energies are 30 kJ/mol (51%) too low on average. No molecule tested an oxidation, fluoride's attack on Si, or any bond of Si or Ge but Si–O, and nothing tested HfO₂, ZrO₂, a low-k film or any III–V compound but AlN. For Si–N bonds, ωB97M-V's barriers are 38 kJ/mol (40%) too low on average against six etch rates of silicon nitride, and they wrongly make it faster than silica in dilute HF. The continuum alone hydrates a small ion too weakly, so with few waters the separate reactants lie too high, by tens of kJ/mol where there are none, and the levels above them are too low. The barrier can still be much higher, with so little water to carry a proton or hydrate the group that leaves. In our own tests, three new searches in place of the one, with an earlier and less thorough way of following them up, moved 102 barriers by 4 kJ/mol (6%) on average, 13 of them by over 10, and by at most 26. Converging and vibrating the structures again in a triple-zeta basis on every atom moved 21 smaller cases' barriers by 1.2 kJ/mol (1.4%) on average, and by at most 4. The forces leave out the grid's response. Adding it, on a finer grid, moved 34 structures' free energies by 0.3 kJ/mol on average (0.4% of a typical barrier), and by at most 3.", "separate_reactants": {"about": "The zero of every level is the cluster alone at 1 mol/L, and the etchant together with its waters at 1 mol/L, each in the continuum.", "cluster": {"centre": "Si2", "centre's_charge": 1.85, "centre's_neighbours": [{"atoms": "Si2–N5", "group": "NH(Si), which leaves", "length_ang": 1.715, "bond_order": 0.76, "charge": -1.21, "hydrogen_bonds_accepted": 0}, {"atoms": "Si2–N1", "group": "NH₂", "length_ang": 1.704, "bond_order": 0.82, "charge": -1.06, "hydrogen_bonds_accepted": 0, "angle_from_the_leaving_atom": 121}, {"atoms": "Si2–N3", "group": "NH₂", "length_ang": 1.691, "bond_order": 0.86, "charge": -1.05, "hydrogen_bonds_accepted": 0, "angle_from_the_leaving_atom": 106}, {"atoms": "Si2–F4", "group": "F", "length_ang": 1.635, "bond_order": 0.59, "charge": -0.6, "hydrogen_bonds_accepted": 0, "angle_from_the_leaving_atom": 104}], "highest_filled_eV": -9.524, "lowest_empty_eV": 0.815}, "etchant_with_its_waters": {"molecules": "HF₂⁻ + H₂O", "highest_filled_eV": -11.22, "imaginary_modes_counted_as_real_per_cm": ["16i"]}}, "mechanism": "associative: the centre takes a new group, and the bond breaks afterwards", "lowest_path_found": [{"point": "the reactants' complex", "molecules": "Si₂H₈N₃F + HF₂⁻ + H₂O", "free_energy_at_25_C_kJ_per_mol": {"ωB97M-V": 25.3, "PBE0-D3(BJ)": 22.9, "r²SCAN-D4": 21.4, "LC-ωPBE-D3(BJ)": 28.5, "CCSD(T)": 26.2, "ωB97M-V in C-PCM": 27.6}, "energy_without_thermal_terms_by_ωB97M-V_kJ_per_mol": -29.7, "centre": "Si2", "centre's_charge": 1.85, "centre's_neighbours": [{"atoms": "Si2–N5", "group": "NH(Si), which leaves", "length_ang": 1.699, "bond_order": 0.81, "charge": -1.22, "hydrogen_bonds_accepted": 0}, {"atoms": "Si2–N1", "group": "NH₂", "length_ang": 1.718, "bond_order": 0.79, "charge": -1.03, "hydrogen_bonds_accepted": 1, "angle_from_the_leaving_atom": 113}, {"atoms": "Si2–N3", "group": "NH₂", "length_ang": 1.698, "bond_order": 0.84, "charge": -1.05, "hydrogen_bonds_accepted": 0, "angle_from_the_leaving_atom": 108}, {"atoms": "Si2–F4", "group": "F", "length_ang": 1.636, "bond_order": 0.59, "charge": -0.6, "hydrogen_bonds_accepted": 0, "angle_from_the_leaving_atom": 108}]}, {"point": "saddle 1", "what": "Between the two ends of its descents, Si2–F7 forms and H18 moves from F7 to F8.", "unstable_mode_per_cm": "118i", "that_mode_mostly_changes": ["Si2–F7"], "free_energy_at_25_C_kJ_per_mol": {"ωB97M-V": 40.3, "PBE0-D3(BJ)": 45.9, "r²SCAN-D4": 36.1, "LC-ωPBE-D3(BJ)": 49.0, "CCSD(T)": 45.2, "ωB97M-V in C-PCM": 44.8}, "energy_without_thermal_terms_by_ωB97M-V_kJ_per_mol": -18.3, "centre": "Si2", "centre's_charge": 1.84, "centre's_neighbours": [{"atoms": "Si2–N5", "group": "NH(Si), which leaves", "length_ang": 1.72, "bond_order": 0.75, "charge": -1.2, "hydrogen_bonds_accepted": 0}, {"atoms": "Si2–N1", "group": "NH₂", "length_ang": 1.733, "bond_order": 0.76, "charge": -1.02, "hydrogen_bonds_accepted": 1, "angle_from_the_leaving_atom": 116}, {"atoms": "Si2–N3", "group": "NH₂", "length_ang": 1.714, "bond_order": 0.81, "charge": -1.06, "hydrogen_bonds_accepted": 0, "angle_from_the_leaving_atom": 119}, {"atoms": "Si2–F4", "group": "F", "length_ang": 1.653, "bond_order": 0.56, "charge": -0.61, "hydrogen_bonds_accepted": 0, "angle_from_the_leaving_atom": 99}, {"atoms": "Si2–F7", "group": "F", "length_ang": 2.452, "bond_order": 0.12, "charge": -0.64, "hydrogen_bonds_accepted": 1, "angle_from_the_leaving_atom": 81}], "other_changing_bonds": [{"atoms": "F7–H18", "length_ang": 1.197, "bond_order": 0.36}, {"atoms": "F8–H18", "length_ang": 1.095, "bond_order": 0.46}]}, {"point": "intermediate 1", "what": "an adduct", "molecules": "Si₂H₈N₃F₂⁻ + HF + H₂O", "free_energy_at_25_C_kJ_per_mol": {"ωB97M-V": 21.2, "PBE0-D3(BJ)": 22.5, "r²SCAN-D4": 13.5, "LC-ωPBE-D3(BJ)": 27.7, "CCSD(T)": 22.1, "ωB97M-V in C-PCM": 17.0}, "energy_without_thermal_terms_by_ωB97M-V_kJ_per_mol": -51.1, "centre": "Si2", "centre's_charge": 1.83, "centre's_neighbours": [{"atoms": "Si2–N5", "group": "NH(Si), which leaves", "length_ang": 1.745, "bond_order": 0.74, "charge": -1.18, "hydrogen_bonds_accepted": 0}, {"atoms": "Si2–N1", "group": "NH₂", "length_ang": 1.768, "bond_order": 0.71, "charge": -1.01, "hydrogen_bonds_accepted": 1, "angle_from_the_leaving_atom": 123}, {"atoms": "Si2–N3", "group": "NH₂", "length_ang": 1.767, "bond_order": 0.71, "charge": -1.01, "hydrogen_bonds_accepted": 1, "angle_from_the_leaving_atom": 123}, {"atoms": "Si2–F4", "group": "F", "length_ang": 1.756, "bond_order": 0.43, "charge": -0.67, "hydrogen_bonds_accepted": 0, "angle_from_the_leaving_atom": 89}, {"atoms": "Si2–F7", "group": "F", "length_ang": 1.74, "bond_order": 0.46, "charge": -0.68, "hydrogen_bonds_accepted": 0, "angle_from_the_leaving_atom": 92}]}, {"point": "saddle 2", "what": "Between the two ends of its descents, H18 moves from F8 to O9 and H20 moves from O9 to N3.", "unstable_mode_per_cm": "937i", "that_mode_mostly_changes": ["N3–H20", "O9–H20"], "free_energy_at_25_C_kJ_per_mol": {"ωB97M-V": 16.7, "PBE0-D3(BJ)": 14.0, "r²SCAN-D4": 1.9, "LC-ωPBE-D3(BJ)": 17.6, "CCSD(T)": 21.2, "ωB97M-V in C-PCM": 14.7}, "energy_without_thermal_terms_by_ωB97M-V_kJ_per_mol": -39.2, "note": "By ωB97M-V, with the thermal terms, it lies under a neighbouring minimum, and so is no barrier from that side.", "centre": "Si2", "centre's_charge": 1.84, "centre's_neighbours": [{"atoms": "Si2–N5", "group": "NH(Si), which leaves", "length_ang": 1.745, "bond_order": 0.72, "charge": -1.19, "hydrogen_bonds_accepted": 0}, {"atoms": "Si2–N1", "group": "NH₂", "length_ang": 1.724, "bond_order": 0.81, "charge": -1.05, "hydrogen_bonds_accepted": 0, "angle_from_the_leaving_atom": 126}, {"atoms": "Si2–N3", "group": "NH₂", "length_ang": 1.807, "bond_order": 0.6, "charge": -0.92, "hydrogen_bonds_accepted": 1, "angle_from_the_leaving_atom": 115}, {"atoms": "Si2–F4", "group": "F", "length_ang": 1.751, "bond_order": 0.44, "charge": -0.66, "hydrogen_bonds_accepted": 0, "angle_from_the_leaving_atom": 89}, {"atoms": "Si2–F7", "group": "F", "length_ang": 1.736, "bond_order": 0.46, "charge": -0.68, "hydrogen_bonds_accepted": 0, "angle_from_the_leaving_atom": 91}], "other_changing_bonds": [{"atoms": "N3–H20", "length_ang": 1.348, "bond_order": 0.39}, {"atoms": "F8–H18", "length_ang": 1.092, "bond_order": 0.45}, {"atoms": "O9–H18", "length_ang": 1.268, "bond_order": 0.38}, {"atoms": "O9–H20", "length_ang": 1.173, "bond_order": 0.47}]}, {"point": "intermediate 2", "what": "an adduct", "molecules": "Si₂H₉N₃F₂ + F⁻ + H₂O", "free_energy_at_25_C_kJ_per_mol": {"ωB97M-V": -13.0, "PBE0-D3(BJ)": -11.1, "r²SCAN-D4": -20.3, "LC-ωPBE-D3(BJ)": -9.4, "CCSD(T)": -12.5, "ωB97M-V in C-PCM": -6.8}, "energy_without_thermal_terms_by_ωB97M-V_kJ_per_mol": -90.7, "centre": "Si2", "centre's_charge": 1.86, "centre's_neighbours": [{"atoms": "Si2–N5", "group": "NH(Si), which leaves", "length_ang": 1.729, "bond_order": 0.77, "charge": -1.19, "hydrogen_bonds_accepted": 0}, {"atoms": "Si2–N1", "group": "NH₃", "length_ang": 1.863, "bond_order": 0.53, "charge": -0.81, "hydrogen_bonds_accepted": 0, "angle_from_the_leaving_atom": 114}, {"atoms": "Si2–N3", "group": "NH₂", "length_ang": 1.734, "bond_order": 0.78, "charge": -1.01, "hydrogen_bonds_accepted": 1, "angle_from_the_leaving_atom": 128}, {"atoms": "Si2–F4", "group": "F", "length_ang": 1.719, "bond_order": 0.48, "charge": -0.67, "hydrogen_bonds_accepted": 0, "angle_from_the_leaving_atom": 93}, {"atoms": "Si2–F7", "group": "F", "length_ang": 1.732, "bond_order": 0.45, "charge": -0.66, "hydrogen_bonds_accepted": 0, "angle_from_the_leaving_atom": 91}]}, {"point": "saddle 3", "what": "Between the two ends of its descents, Si2–F8 forms.", "unstable_mode_per_cm": "163i", "that_mode_mostly_changes": ["Si2–F8"], "free_energy_at_25_C_kJ_per_mol": {"ωB97M-V": 28.9, "PBE0-D3(BJ)": 43.1, "r²SCAN-D4": 26.2, "LC-ωPBE-D3(BJ)": 40.4, "CCSD(T)": 33.6, "ωB97M-V in C-PCM": 34.5}, "energy_without_thermal_terms_by_ωB97M-V_kJ_per_mol": -39.6, "centre": "Si2", "centre's_charge": 1.85, "centre's_neighbours": [{"atoms": "Si2–N5", "group": "NH(Si), which leaves", "length_ang": 1.766, "bond_order": 0.66, "charge": -1.21, "hydrogen_bonds_accepted": 0}, {"atoms": "Si2–N1", "group": "NH₃", "length_ang": 1.935, "bond_order": 0.46, "charge": -0.76, "hydrogen_bonds_accepted": 0, "angle_from_the_leaving_atom": 96}, {"atoms": "Si2–N3", "group": "NH₂", "length_ang": 1.758, "bond_order": 0.76, "charge": -1.04, "hydrogen_bonds_accepted": 0, "angle_from_the_leaving_atom": 109}, {"atoms": "Si2–F4", "group": "F", "length_ang": 1.705, "bond_order": 0.5, "charge": -0.65, "hydrogen_bonds_accepted": 0, "angle_from_the_leaving_atom": 96}, {"atoms": "Si2–F7", "group": "F", "length_ang": 1.712, "bond_order": 0.48, "charge": -0.65, "hydrogen_bonds_accepted": 0, "angle_from_the_leaving_atom": 94}, {"atoms": "Si2–F8", "group": "F", "length_ang": 2.372, "bond_order": 0.17, "charge": -0.74, "hydrogen_bonds_accepted": 1, "angle_from_the_leaving_atom": 167}], "other_imaginary_modes_counted_as_real_per_cm": ["4i"]}, {"point": "intermediate 3", "what": "an adduct", "molecules": "Si₂H₉N₃F₃⁻ + H₂O", "free_energy_at_25_C_kJ_per_mol": {"ωB97M-V": -18.5, "PBE0-D3(BJ)": -6.4, "r²SCAN-D4": -23.7, "LC-ωPBE-D3(BJ)": -7.5, "CCSD(T)": -17.0, "ωB97M-V in C-PCM": -13.1}, "energy_without_thermal_terms_by_ωB97M-V_kJ_per_mol": -93.1, "centre": "Si2", "centre's_charge": 1.86, "centre's_neighbours": [{"atoms": "Si2–N5", "group": "NH(Si), which leaves", "length_ang": 1.805, "bond_order": 0.61, "charge": -1.21, "hydrogen_bonds_accepted": 0}, {"atoms": "Si2–N1", "group": "NH₃", "length_ang": 2.023, "bond_order": 0.39, "charge": -0.75, "hydrogen_bonds_accepted": 0, "angle_from_the_leaving_atom": 89}, {"atoms": "Si2–N3", "group": "NH₂", "length_ang": 1.823, "bond_order": 0.63, "charge": -0.98, "hydrogen_bonds_accepted": 1, "angle_from_the_leaving_atom": 96}, {"atoms": "Si2–F4", "group": "F", "length_ang": 1.737, "bond_order": 0.48, "charge": -0.67, "hydrogen_bonds_accepted": 0, "angle_from_the_leaving_atom": 173}, {"atoms": "Si2–F7", "group": "F", "length_ang": 1.743, "bond_order": 0.45, "charge": -0.66, "hydrogen_bonds_accepted": 0, "angle_from_the_leaving_atom": 90}, {"atoms": "Si2–F8", "group": "F", "length_ang": 1.732, "bond_order": 0.47, "charge": -0.66, "hydrogen_bonds_accepted": 0, "angle_from_the_leaving_atom": 91}]}, {"point": "saddle 4", "what": "Between the two ends of its descents, H13 moves from O9 to N5.", "unstable_mode_per_cm": "876i", "that_mode_mostly_changes": ["O9–H13", "N5–H13"], "free_energy_at_25_C_kJ_per_mol": {"ωB97M-V": 19.2, "PBE0-D3(BJ)": 25.1, "r²SCAN-D4": 7.2, "LC-ωPBE-D3(BJ)": 26.6, "CCSD(T)": 22.9, "ωB97M-V in C-PCM": 27.4}, "energy_without_thermal_terms_by_ωB97M-V_kJ_per_mol": -54.5, "note": "By ωB97M-V, with the thermal terms, it lies under a neighbouring minimum, and so is no barrier from that side.", "centre": "Si2", "centre's_charge": 1.87, "centre's_neighbours": [{"atoms": "Si2–N5", "group": "NH₂(Si), which leaves", "length_ang": 1.918, "bond_order": 0.48, "charge": -1.04, "hydrogen_bonds_accepted": 0}, {"atoms": "Si2–N1", "group": "NH₃", "length_ang": 1.983, "bond_order": 0.43, "charge": -0.76, "hydrogen_bonds_accepted": 0, "angle_from_the_leaving_atom": 86}, {"atoms": "Si2–N3", "group": "NH₂", "length_ang": 1.792, "bond_order": 0.66, "charge": -1.03, "hydrogen_bonds_accepted": 0, "angle_from_the_leaving_atom": 93}, {"atoms": "Si2–F4", "group": "F", "length_ang": 1.721, "bond_order": 0.48, "charge": -0.67, "hydrogen_bonds_accepted": 0, "angle_from_the_leaving_atom": 89}, {"atoms": "Si2–F7", "group": "F", "length_ang": 1.728, "bond_order": 0.49, "charge": -0.66, "hydrogen_bonds_accepted": 0, "angle_from_the_leaving_atom": 171}, {"atoms": "Si2–F8", "group": "F", "length_ang": 1.714, "bond_order": 0.48, "charge": -0.66, "hydrogen_bonds_accepted": 0, "angle_from_the_leaving_atom": 90}], "other_changing_bonds": [{"atoms": "N5–H13", "length_ang": 1.225, "bond_order": 0.5}, {"atoms": "O9–H13", "length_ang": 1.303, "bond_order": 0.36}]}, {"point": "intermediate 4", "what": "an adduct", "molecules": "Si₂H₁₀N₃F₃ + OH⁻", "free_energy_at_25_C_kJ_per_mol": {"ωB97M-V": 22.7, "PBE0-D3(BJ)": 33.2, "r²SCAN-D4": 15.9, "LC-ωPBE-D3(BJ)": 32.4, "CCSD(T)": 24.7, "ωB97M-V in C-PCM": 33.9}, "energy_without_thermal_terms_by_ωB97M-V_kJ_per_mol": -57.7, "centre": "Si2", "centre's_charge": 1.87, "centre's_neighbours": [{"atoms": "Si2–N5", "group": "NH₂(Si), which leaves", "length_ang": 1.985, "bond_order": 0.42, "charge": -0.97, "hydrogen_bonds_accepted": 0}, {"atoms": "Si2–N1", "group": "NH₂", "length_ang": 1.786, "bond_order": 0.7, "charge": -1.07, "hydrogen_bonds_accepted": 0, "angle_from_the_leaving_atom": 92}, {"atoms": "Si2–N3", "group": "NH₃", "length_ang": 1.957, "bond_order": 0.46, "charge": -0.78, "hydrogen_bonds_accepted": 0, "angle_from_the_leaving_atom": 86}, {"atoms": "Si2–F4", "group": "F", "length_ang": 1.719, "bond_order": 0.47, "charge": -0.65, "hydrogen_bonds_accepted": 0, "angle_from_the_leaving_atom": 88}, {"atoms": "Si2–F7", "group": "F", "length_ang": 1.718, "bond_order": 0.5, "charge": -0.66, "hydrogen_bonds_accepted": 0, "angle_from_the_leaving_atom": 171}, {"atoms": "Si2–F8", "group": "F", "length_ang": 1.709, "bond_order": 0.49, "charge": -0.66, "hydrogen_bonds_accepted": 0, "angle_from_the_leaving_atom": 88}]}, {"point": "saddle 5", "what": "Between the two ends of its descents, H19 moves from N3 to O9.", "unstable_mode_per_cm": "1009i", "that_mode_mostly_changes": ["N3–H19", "O9–H19"], "free_energy_at_25_C_kJ_per_mol": {"ωB97M-V": 29.4, "PBE0-D3(BJ)": 37.5, "r²SCAN-D4": 18.6, "LC-ωPBE-D3(BJ)": 38.5, "CCSD(T)": 34.2, "ωB97M-V in C-PCM": 34.3}, "energy_without_thermal_terms_by_ωB97M-V_kJ_per_mol": -41.1, "centre": "Si2", "centre's_charge": 1.86, "centre's_neighbours": [{"atoms": "Si2–N5", "group": "NH₂(Si), which leaves", "length_ang": 2.046, "bond_order": 0.36, "charge": -0.95, "hydrogen_bonds_accepted": 0}, {"atoms": "Si2–N1", "group": "NH₂", "length_ang": 1.8, "bond_order": 0.68, "charge": -1.07, "hydrogen_bonds_accepted": 0, "angle_from_the_leaving_atom": 89}, {"atoms": "Si2–N3", "group": "NH₂", "length_ang": 1.879, "bond_order": 0.56, "charge": -0.89, "hydrogen_bonds_accepted": 1, "angle_from_the_leaving_atom": 86}, {"atoms": "Si2–F4", "group": "F", "length_ang": 1.73, "bond_order": 0.46, "charge": -0.65, "hydrogen_bonds_accepted": 0, "angle_from_the_leaving_atom": 87}, {"atoms": "Si2–F7", "group": "F", "length_ang": 1.726, "bond_order": 0.49, "charge": -0.66, "hydrogen_bonds_accepted": 0, "angle_from_the_leaving_atom": 176}, {"atoms": "Si2–F8", "group": "F", "length_ang": 1.719, "bond_order": 0.48, "charge": -0.67, "hydrogen_bonds_accepted": 0, "angle_from_the_leaving_atom": 87}], "other_changing_bonds": [{"atoms": "N3–H19", "length_ang": 1.313, "bond_order": 0.43}, {"atoms": "O9–H19", "length_ang": 1.204, "bond_order": 0.44}]}, {"point": "intermediate 5", "what": "an adduct", "molecules": "Si₂H₉N₃F₃⁻ + H₂O", "free_energy_at_25_C_kJ_per_mol": {"ωB97M-V": 23.3, "PBE0-D3(BJ)": 37.3, "r²SCAN-D4": 20.5, "LC-ωPBE-D3(BJ)": 36.3, "CCSD(T)": 26.7, "ωB97M-V in C-PCM": 26.2}, "energy_without_thermal_terms_by_ωB97M-V_kJ_per_mol": -52.3, "centre": "Si2", "centre's_charge": 1.85, "centre's_neighbours": [{"atoms": "Si2–N5", "group": "NH₂(Si), which leaves", "length_ang": 2.107, "bond_order": 0.33, "charge": -0.94, "hydrogen_bonds_accepted": 0}, {"atoms": "Si2–N1", "group": "NH₂", "length_ang": 1.831, "bond_order": 0.61, "charge": -1.0, "hydrogen_bonds_accepted": 1, "angle_from_the_leaving_atom": 89}, {"atoms": "Si2–N3", "group": "NH₂", "length_ang": 1.798, "bond_order": 0.68, "charge": -1.07, "hydrogen_bonds_accepted": 0, "angle_from_the_leaving_atom": 91}, {"atoms": "Si2–F4", "group": "F", "length_ang": 1.721, "bond_order": 0.49, "charge": -0.66, "hydrogen_bonds_accepted": 0, "angle_from_the_leaving_atom": 171}, {"atoms": "Si2–F7", "group": "F", "length_ang": 1.732, "bond_order": 0.48, "charge": -0.66, "hydrogen_bonds_accepted": 0, "angle_from_the_leaving_atom": 85}, {"atoms": "Si2–F8", "group": "F", "length_ang": 1.746, "bond_order": 0.46, "charge": -0.65, "hydrogen_bonds_accepted": 0, "angle_from_the_leaving_atom": 83}]}, {"point": "saddle 6", "what": "Between the two ends of its descents, Si2–N5 breaks.", "unstable_mode_per_cm": "92i", "that_mode_mostly_changes": ["Si2–N5"], "free_energy_at_25_C_kJ_per_mol": {"ωB97M-V": 22.6, "PBE0-D3(BJ)": 39.2, "r²SCAN-D4": 20.9, "LC-ωPBE-D3(BJ)": 40.2, "CCSD(T)": 25.6, "ωB97M-V in C-PCM": 24.4}, "energy_without_thermal_terms_by_ωB97M-V_kJ_per_mol": -46.6, "note": "By ωB97M-V, with the thermal terms, it lies under a neighbouring minimum, and so is no barrier from that side.", "centre": "Si2", "centre's_charge": 1.88, "centre's_neighbours": [{"atoms": "Si2–N5", "group": "NH₂(Si), which leaves", "length_ang": 2.554, "bond_order": 0.16, "charge": -0.98, "hydrogen_bonds_accepted": 0}, {"atoms": "Si2–N1", "group": "NH₂", "length_ang": 1.765, "bond_order": 0.73, "charge": -1.07, "hydrogen_bonds_accepted": 0, "angle_from_the_leaving_atom": 172}, {"atoms": "Si2–N3", "group": "NH₂", "length_ang": 1.804, "bond_order": 0.65, "charge": -1.0, "hydrogen_bonds_accepted": 1, "angle_from_the_leaving_atom": 86}, {"atoms": "Si2–F4", "group": "F", "length_ang": 1.71, "bond_order": 0.49, "charge": -0.66, "hydrogen_bonds_accepted": 0, "angle_from_the_leaving_atom": 78}, {"atoms": "Si2–F7", "group": "F", "length_ang": 1.706, "bond_order": 0.52, "charge": -0.64, "hydrogen_bonds_accepted": 0, "angle_from_the_leaving_atom": 78}, {"atoms": "Si2–F8", "group": "F", "length_ang": 1.714, "bond_order": 0.49, "charge": -0.64, "hydrogen_bonds_accepted": 0, "angle_from_the_leaving_atom": 79}]}, {"point": "the products' complex", "molecules": "SiH₆N₂OF₂ + SiH₅N + F⁻", "free_energy_at_25_C_kJ_per_mol": {"ωB97M-V": -35.5, "PBE0-D3(BJ)": -29.7, "r²SCAN-D4": -43.6, "LC-ωPBE-D3(BJ)": -28.8, "CCSD(T)": -34.9, "ωB97M-V in C-PCM": -32.5}, "energy_without_thermal_terms_by_ωB97M-V_kJ_per_mol": -110.6, "centre": "Si2", "centre's_charge": 1.89, "centre's_neighbours": [{"atoms": "Si2–N5", "group": "NH₂(Si), which leaves", "length_ang": 4.065, "bond_order": 0, "charge": -1.05, "hydrogen_bonds_accepted": 1}, {"atoms": "Si2–N1", "group": "NH₃", "length_ang": 1.989, "bond_order": 0.41, "charge": -0.78, "hydrogen_bonds_accepted": 0}, {"atoms": "Si2–N3", "group": "NH₂", "length_ang": 1.714, "bond_order": 0.81, "charge": -1.05, "hydrogen_bonds_accepted": 0}, {"atoms": "Si2–F4", "group": "F", "length_ang": 1.661, "bond_order": 0.55, "charge": -0.62, "hydrogen_bonds_accepted": 0}, {"atoms": "Si2–F7", "group": "F", "length_ang": 1.703, "bond_order": 0.5, "charge": -0.66, "hydrogen_bonds_accepted": 0}, {"atoms": "Si2–O9", "group": "OH", "length_ang": 1.646, "bond_order": 0.76, "charge": -0.98, "hydrogen_bonds_accepted": 0}]}], "another_path": {"mechanism": "associative: the centre takes a new group, and the bond breaks afterwards", "points": ["the reactants' complex", "saddle 1", "intermediate 1", {"point": "saddle 7", "what": "Between the two ends of its descents, H19 moves from F7 to O9 and H20 moves from O9 to N5.", "unstable_mode_per_cm": "1162i", "that_mode_mostly_changes": ["N5–H20", "O9–H20"], "free_energy_at_25_C_kJ_per_mol": {"ωB97M-V": 40.4, "PBE0-D3(BJ)": 38.9, "r²SCAN-D4": 25.8, "LC-ωPBE-D3(BJ)": 40.7, "CCSD(T)": 46.6, "ωB97M-V in C-PCM": 38.9}, "energy_without_thermal_terms_by_ωB97M-V_kJ_per_mol": -12.3, "centre": "Si2", "centre's_charge": 1.83, "centre's_neighbours": [{"atoms": "Si2–N5", "group": "NH₂(Si), which leaves", "length_ang": 1.836, "bond_order": 0.55, "charge": -1.07, "hydrogen_bonds_accepted": 0}, {"atoms": "Si2–N1", "group": "NH₂", "length_ang": 1.724, "bond_order": 0.8, "charge": -1.05, "hydrogen_bonds_accepted": 0, "angle_from_the_leaving_atom": 116}, {"atoms": "Si2–N3", "group": "NH₂", "length_ang": 1.725, "bond_order": 0.8, "charge": -1.05, "hydrogen_bonds_accepted": 0, "angle_from_the_leaving_atom": 117}, {"atoms": "Si2–F4", "group": "F", "length_ang": 1.734, "bond_order": 0.46, "charge": -0.68, "hydrogen_bonds_accepted": 0, "angle_from_the_leaving_atom": 89}, {"atoms": "Si2–F8", "group": "F", "length_ang": 1.747, "bond_order": 0.44, "charge": -0.66, "hydrogen_bonds_accepted": 0, "angle_from_the_leaving_atom": 88}], "other_changing_bonds": [{"atoms": "N5–H20", "length_ang": 1.283, "bond_order": 0.43}, {"atoms": "F7–H19", "length_ang": 1.149, "bond_order": 0.4}, {"atoms": "O9–H19", "length_ang": 1.201, "bond_order": 0.44}, {"atoms": "O9–H20", "length_ang": 1.235, "bond_order": 0.41}]}, {"point": "intermediate 6", "what": "an adduct", "molecules": "Si₂H₉N₃F₂ + F⁻ + H₂O", "free_energy_at_25_C_kJ_per_mol": {"ωB97M-V": 15.8, "PBE0-D3(BJ)": 19.8, "r²SCAN-D4": 9.8, "LC-ωPBE-D3(BJ)": 20.3, "CCSD(T)": 17.7, "ωB97M-V in C-PCM": 21.9}, "energy_without_thermal_terms_by_ωB97M-V_kJ_per_mol": -58.1, "centre": "Si2", "centre's_charge": 1.85, "centre's_neighbours": [{"atoms": "Si2–N5", "group": "NH₂(Si), which leaves", "length_ang": 1.874, "bond_order": 0.52, "charge": -0.98, "hydrogen_bonds_accepted": 0}, {"atoms": "Si2–N1", "group": "NH₂", "length_ang": 1.713, "bond_order": 0.82, "charge": -1.04, "hydrogen_bonds_accepted": 0, "angle_from_the_leaving_atom": 113}, {"atoms": "Si2–N3", "group": "NH₂", "length_ang": 1.739, "bond_order": 0.77, "charge": -1.01, "hydrogen_bonds_accepted": 1, "angle_from_the_leaving_atom": 117}, {"atoms": "Si2–F4", "group": "F", "length_ang": 1.72, "bond_order": 0.47, "charge": -0.67, "hydrogen_bonds_accepted": 0, "angle_from_the_leaving_atom": 87}, {"atoms": "Si2–F7", "group": "F", "length_ang": 1.734, "bond_order": 0.45, "charge": -0.65, "hydrogen_bonds_accepted": 0, "angle_from_the_leaving_atom": 87}], "imaginary_modes_counted_as_real_per_cm": ["2i"]}, {"point": "saddle 8", "what": "Between the two ends of its descents, Si2–N5 breaks.", "unstable_mode_per_cm": "155i", "that_mode_mostly_changes": ["Si2–N5"], "free_energy_at_25_C_kJ_per_mol": {"ωB97M-V": 22.7, "PBE0-D3(BJ)": 32.6, "r²SCAN-D4": 20.0, "LC-ωPBE-D3(BJ)": 34.8, "CCSD(T)": 26.1, "ωB97M-V in C-PCM": 29.3}, "energy_without_thermal_terms_by_ωB97M-V_kJ_per_mol": -37.0, "centre": "Si2", "centre's_charge": 1.92, "centre's_neighbours": [{"atoms": "Si2–N5", "group": "NH₂(Si), which leaves", "length_ang": 2.832, "bond_order": 0.09, "charge": -1.03, "hydrogen_bonds_accepted": 0}, {"atoms": "Si2–N1", "group": "NH₂", "length_ang": 1.678, "bond_order": 0.87, "charge": -1.08, "hydrogen_bonds_accepted": 0, "angle_from_the_leaving_atom": 79}, {"atoms": "Si2–N3", "group": "NH₂", "length_ang": 1.692, "bond_order": 0.85, "charge": -1.05, "hydrogen_bonds_accepted": 0, "angle_from_the_leaving_atom": 79}, {"atoms": "Si2–F4", "group": "F", "length_ang": 1.629, "bond_order": 0.59, "charge": -0.58, "hydrogen_bonds_accepted": 1, "angle_from_the_leaving_atom": 77}, {"atoms": "Si2–F7", "group": "F", "length_ang": 1.636, "bond_order": 0.59, "charge": -0.61, "hydrogen_bonds_accepted": 0, "angle_from_the_leaving_atom": 176}]}, "the products' complex"]}, "other_minima": [{"point": "intermediate 7", "what": "an adduct", "molecules": "Si₂H₁₀N₃F₃ + OH⁻", "free_energy_at_25_C_kJ_per_mol": {"ωB97M-V": -13.5, "PBE0-D3(BJ)": -5.0, "r²SCAN-D4": -21.8, "LC-ωPBE-D3(BJ)": -5.2, "CCSD(T)": -13.1, "ωB97M-V in C-PCM": -0.7}, "energy_without_thermal_terms_by_ωB97M-V_kJ_per_mol": -92.9, "centre": "Si2", "centre's_charge": 1.88, "centre's_neighbours": [{"atoms": "Si2–N5", "group": "NH(Si), which leaves", "length_ang": 1.788, "bond_order": 0.66, "charge": -1.19, "hydrogen_bonds_accepted": 0}, {"atoms": "Si2–N1", "group": "NH₃", "length_ang": 1.96, "bond_order": 0.44, "charge": -0.79, "hydrogen_bonds_accepted": 0, "angle_from_the_leaving_atom": 92}, {"atoms": "Si2–N3", "group": "NH₃", "length_ang": 1.955, "bond_order": 0.46, "charge": -0.78, "hydrogen_bonds_accepted": 0, "angle_from_the_leaving_atom": 179}, {"atoms": "Si2–F4", "group": "F", "length_ang": 1.709, "bond_order": 0.49, "charge": -0.66, "hydrogen_bonds_accepted": 0, "angle_from_the_leaving_atom": 94}, {"atoms": "Si2–F7", "group": "F", "length_ang": 1.715, "bond_order": 0.47, "charge": -0.65, "hydrogen_bonds_accepted": 0, "angle_from_the_leaving_atom": 92}, {"atoms": "Si2–F8", "group": "F", "length_ang": 1.715, "bond_order": 0.5, "charge": -0.66, "hydrogen_bonds_accepted": 0, "angle_from_the_leaving_atom": 96}]}], "ways_into_side_wells": [{"from": "the reactants' complex", "to": "an adduct", "point": "saddle 9", "what": "Between the two ends of its descents, Si2–O9 forms and H19 moves from O9 to F8.", "unstable_mode_per_cm": "90i", "that_mode_mostly_changes": ["Si2–O9"], "free_energy_at_25_C_kJ_per_mol": {"ωB97M-V": 78.7, "PBE0-D3(BJ)": 77.4, "r²SCAN-D4": 68.9, "LC-ωPBE-D3(BJ)": 80.9, "CCSD(T)": 86.6, "ωB97M-V in C-PCM": 81.4}, "energy_without_thermal_terms_by_ωB97M-V_kJ_per_mol": 9.6, "centre": "Si2", "centre's_charge": 1.87, "centre's_neighbours": [{"atoms": "Si2–N5", "group": "NH(Si), which leaves", "length_ang": 1.686, "bond_order": 0.84, "charge": -1.22, "hydrogen_bonds_accepted": 0}, {"atoms": "Si2–N1", "group": "NH₃", "length_ang": 1.819, "bond_order": 0.57, "charge": -0.83, "hydrogen_bonds_accepted": 0, "angle_from_the_leaving_atom": 110}, {"atoms": "Si2–N3", "group": "NH₂", "length_ang": 1.682, "bond_order": 0.88, "charge": -1.05, "hydrogen_bonds_accepted": 0, "angle_from_the_leaving_atom": 126}, {"atoms": "Si2–F4", "group": "F", "length_ang": 1.632, "bond_order": 0.6, "charge": -0.59, "hydrogen_bonds_accepted": 0, "angle_from_the_leaving_atom": 104}, {"atoms": "Si2–O9", "group": "OH₂", "length_ang": 2.834, "bond_order": 0.08, "charge": -0.87, "hydrogen_bonds_accepted": 0, "angle_from_the_leaving_atom": 81}]}, {"from": "intermediate 6", "to": "intermediate 2", "point": "saddle 10", "what": "Between the two ends of its descents, H18 moves from N5 to N3.", "unstable_mode_per_cm": "504i", "that_mode_mostly_changes": ["N3–H18", "N5–H18"], "free_energy_at_25_C_kJ_per_mol": {"ωB97M-V": 36.3, "PBE0-D3(BJ)": 48.8, "r²SCAN-D4": 37.6, "LC-ωPBE-D3(BJ)": 49.8, "CCSD(T)": 36.1, "ωB97M-V in C-PCM": 38.8}, "energy_without_thermal_terms_by_ωB97M-V_kJ_per_mol": -28.4, "centre": "Si2", "centre's_charge": 1.8, "centre's_neighbours": [{"atoms": "Si2–N5", "group": "NH(Si), which leaves", "length_ang": 1.761, "bond_order": 0.67, "charge": -1.19, "hydrogen_bonds_accepted": 1}, {"atoms": "Si2–N1", "group": "NH₂", "length_ang": 1.732, "bond_order": 0.79, "charge": -1.05, "hydrogen_bonds_accepted": 0, "angle_from_the_leaving_atom": 121}, {"atoms": "Si2–N3", "group": "NH₂", "length_ang": 1.743, "bond_order": 0.74, "charge": -1.05, "hydrogen_bonds_accepted": 1, "angle_from_the_leaving_atom": 112}, {"atoms": "Si2–F4", "group": "F", "length_ang": 1.748, "bond_order": 0.44, "charge": -0.66, "hydrogen_bonds_accepted": 0, "angle_from_the_leaving_atom": 89}, {"atoms": "Si2–F7", "group": "F", "length_ang": 1.775, "bond_order": 0.42, "charge": -0.64, "hydrogen_bonds_accepted": 1, "angle_from_the_leaving_atom": 90}], "other_changing_bonds": [{"atoms": "N3–H18", "length_ang": 2.249, "bond_order": 0.04}, {"atoms": "N5–H18", "length_ang": 2.13, "bond_order": 0.05}]}], "net_reaction": {"about": "That bond's reaction with the neutral reagent, between separate molecules in the continuum with no explicit water, each at 1 mol/L but for water, which is pure. Against eight measured equilibria, ωB97M-V's net reactions are 28 kJ/mol (109%) too favourable for the four in which HF replaces a borate's OH, and 6 (47%) off on average for the rest. Against the NBS tables (Wagman et al., J. Phys. Chem. Ref. Data 11, Suppl. 2, 1982), ωB97M-V in SMD hydrates a lone HF 14 kJ/mol (43%) too weakly, and a water 4 kJ/mol (16%) too strongly, which by itself makes the side with HF too high.", "smiles": "F + N[Si](N)(F)N[SiH3] >> N[SiH3] + N[Si](N)(F)F", "free_energy_at_25_C_kJ_per_mol": {"ωB97M-V": -77.1, "PBE0-D3(BJ)": -72.6, "r²SCAN-D4": -81.5, "LC-ωPBE-D3(BJ)": -72.2, "CCSD(T)": -76.4, "ωB97M-V in C-PCM": -78.3}, "energy_without_thermal_terms_by_ωB97M-V_kJ_per_mol": -70.9}, "other_saddles_or_held_points": {"about": "These are the structures' own B3LYP-D4 energies, with no thermal terms, above the reactants' complex. None is on the paths above.", "list": [{"between": ["intermediate 7", "intermediate 3"], "is_a_saddle": true, "energy_kJ_per_mol": -17.0, "changing_bonds_ang": ["N–H 1.28", "O–H 1.23"]}, {"between": ["an adduct", "an adduct"], "is_a_saddle": true, "energy_kJ_per_mol": 13.6, "changing_bonds_ang": ["Si–F 2.56"]}, {"between": ["intermediate 2", "an adduct"], "is_a_saddle": true, "energy_kJ_per_mol": 22.8, "changing_bonds_ang": ["Si–O 1.99", "O–H 1.08"]}, {"between": ["the reactants' complex", "intermediate 2"], "is_a_saddle": true, "energy_kJ_per_mol": 29.0, "changing_bonds_ang": ["Si–F 2.86"]}, {"between": ["an adduct", "an adduct"], "is_a_saddle": true, "energy_kJ_per_mol": 39.9, "changing_bonds_ang": ["Si–F 2.17"]}]}, "starts_in_the_search": 10090, "series": ["Si–NHSiH₃, with NH₂ or F on the centre, in which what changes is the number of F groups on the centre", "Si(NH₂)₂F–NHSiH₃ with each etchant"], "structures_ang": {"the separate cluster": ["N 1.978 -0.869 -0.623", "Si 0.960 0.347 0.002", "N 0.680 -0.005 1.632", "F 1.819 1.703 -0.305", "N -0.572 0.676 -0.695", "Si -2.114 -0.007 -0.296", "H 1.685 -1.843 -0.571", "H 2.507 -0.700 -1.476", "H 1.382 -0.459 2.212", "H -0.009 0.494 2.191", "H -0.570 1.290 -1.511", "H -3.070 0.368 -1.366", "H -2.635 0.493 1.004", "H -2.042 -1.488 -0.196"], "the reactants' complex": ["N -0.619 -2.027 0.438", "Si -0.424 -0.516 1.232", "N 0.473 -0.608 2.670", "F -1.978 -0.085 1.505", "N 0.272 0.680 0.245", "Si 1.845 1.394 0.341", "F -1.231 1.299 -2.122", "F 0.248 2.064 -3.726", "O -1.855 -1.317 -2.115", "H 0.231 -2.508 0.141", "H -1.256 -2.706 0.857", "H 0.656 0.213 3.244", "H 0.471 -1.456 3.233", "H -0.275 0.950 -0.588", "H 2.939 0.392 0.230", "H 1.969 2.357 -0.781", "H 2.053 2.120 1.621", "H -0.423 1.716 -2.998", "H -1.452 -1.607 -1.264", "H -1.644 -0.355 -2.161"], "saddle 1": ["N -1.528 0.911 0.287", "Si 0.092 0.729 0.872", "N 0.286 0.656 2.573", "F 0.682 2.239 0.545", "N 1.146 -0.185 -0.134", "Si 2.154 0.376 -1.416", "F -0.810 -1.511 1.299", "F -1.414 -2.725 -0.549", "O -1.766 -0.489 -2.183", "H -2.219 0.301 0.721", "H -1.879 1.869 0.308", "H 1.140 1.055 2.960", "H 0.071 -0.226 3.032", "H 1.091 -1.195 -0.023", "H 1.420 1.254 -2.366", "H 3.327 1.156 -0.935", "H 2.659 -0.809 -2.154", "H -1.128 -2.150 0.337", "H -1.656 -1.369 -1.770", "H -1.667 0.115 -1.404"], "intermediate 1": ["N 0.112 0.236 1.659", "Si -0.054 -0.583 0.102", "N 1.339 -0.410 -0.971", "F -0.736 0.885 -0.578", "N -1.502 -1.441 -0.359", "Si -2.895 -0.788 -1.123", "F 0.642 -2.026 0.781", "F 2.718 3.546 0.411", "O 2.587 1.190 0.906", "H -0.530 1.007 1.831", "H 0.145 -0.364 2.482", "H 1.859 -1.262 -1.178", "H 1.178 0.105 -1.836", "H -1.533 -2.432 -0.129", "H -3.578 0.277 -0.338", "H -3.874 -1.900 -1.289", "H -2.641 -0.227 -2.478", "H 1.744 0.983 1.414", "H 2.647 2.542 0.614", "H 2.372 0.663 0.078"], "saddle 2": ["N 0.138 2.049 -2.044", "Si 0.182 0.662 -1.021", "N 1.717 0.237 -0.166", "F -0.264 1.644 0.359", "N -1.165 -0.390 -0.670", "Si -2.303 -0.221 0.606", "F 0.677 -0.343 -2.347", "F 1.228 -1.262 3.504", "O 1.382 -1.841 1.221", "H -0.277 2.924 -1.741", "H 0.183 1.967 -3.055", "H 2.032 0.961 0.482", "H 2.489 0.034 -0.803", "H -1.295 -1.184 -1.293", "H -1.706 -0.295 1.967", "H -3.100 1.036 0.553", "H -3.268 -1.351 0.492", "H 1.281 -1.531 2.447", "H 0.537 -2.220 0.934", "H 1.532 -0.875 0.572"], "intermediate 2": ["N -0.782 -0.439 -1.360", "Si 0.022 -0.276 0.313", "N -0.603 0.897 1.427", "F -1.102 -1.449 0.876", "N 1.375 -1.329 0.535", "Si 3.024 -1.012 0.140", "F 1.046 0.929 -0.394", "F -2.951 0.902 -1.839", "O -2.858 2.335 0.315", "H -1.053 -1.411 -1.537", "H -0.140 -0.165 -2.110", "H -1.065 0.551 2.265", "H -0.014 1.698 1.647", "H 1.177 -2.238 0.949", "H 3.251 -0.784 -1.311", "H 3.808 -2.214 0.535", "H 3.595 0.155 0.863", "H -1.680 0.141 -1.509", "H -2.959 1.827 -0.539", "H -2.089 1.882 0.735"], "saddle 3": ["N -1.206 0.663 -1.259", "Si -0.107 0.022 0.199", "N 0.790 -1.186 1.108", "F -1.575 -0.407 0.952", "N 0.051 1.582 1.010", "Si 1.244 2.776 0.742", "F 1.217 0.310 -0.847", "F -0.572 -1.785 -1.265", "O -0.412 -4.124 -0.294", "H -0.739 1.386 -1.812", "H -2.096 1.045 -0.930", "H -0.477 -3.195 -0.686", "H 0.230 -1.947 1.486", "H -0.582 1.747 1.790", "H 2.644 2.317 0.983", "H 1.230 3.323 -0.644", "H 0.992 3.913 1.671", "H -1.397 -0.143 -1.865", "H -0.817 -4.704 -0.955", "H 1.583 -1.594 0.617"], "intermediate 3": ["N -1.402 1.809 0.149", "Si 0.264 0.662 0.111", "N 1.862 -0.216 0.109", "F 1.087 2.164 0.402", "N -0.763 -0.789 -0.205", "Si -1.251 -1.396 -1.717", "F 0.274 1.017 -1.595", "F 0.019 0.513 1.819", "O 2.256 -1.260 2.553", "H -2.038 1.502 0.889", "H -1.914 1.746 -0.733", "H 2.135 -0.874 1.609", "H 2.648 0.388 -0.135", "H -1.045 -1.325 0.612", "H -2.043 -2.643 -1.501", "H -0.133 -1.760 -2.638", "H -2.125 -0.474 -2.504", "H 1.501 -0.877 3.025", "H -1.198 2.798 0.313", "H 1.867 -0.983 -0.564"], "saddle 4": ["N 1.475 -1.412 -0.695", "Si -0.092 -1.026 0.458", "N -1.535 -0.633 1.445", "F 0.994 -0.869 1.783", "N 0.219 0.816 0.025", "Si -1.117 1.894 0.426", "F -0.138 -2.736 0.703", "F -1.032 -1.188 -0.967", "O 0.948 0.905 -2.390", "H 2.355 -1.391 -0.174", "H 1.541 -0.719 -1.462", "H -1.415 -0.757 2.449", "H 0.539 0.924 -1.153", "H 1.059 1.135 0.520", "H -0.732 3.214 -0.173", "H -1.291 2.171 1.869", "H -2.374 1.507 -0.244", "H 1.582 1.631 -2.477", "H 1.400 -2.341 -1.116", "H -2.387 -1.123 1.173"], "intermediate 4": ["N 0.689 -2.345 0.138", "Si -0.535 -1.046 0.078", "N -1.818 0.431 0.032", "F -0.384 -0.865 -1.625", "N 0.856 0.355 0.282", "Si 1.753 0.851 -1.173", "F -1.906 -2.065 -0.109", "F -0.713 -1.011 1.778", "O -0.449 2.559 1.162", "H 0.544 -3.007 0.900", "H 0.755 -2.888 -0.722", "H -2.672 0.170 0.528", "H -2.095 0.661 -0.926", "H 1.508 -0.026 0.975", "H 0.844 1.606 -2.058", "H 2.351 -0.314 -1.855", "H 2.849 1.754 -0.736", "H 0.432 1.235 0.728", "H -1.444 1.309 0.483", "H -0.564 2.637 2.120"], "saddle 5": ["N 0.649 -2.360 0.142", "Si -0.563 -1.031 0.088", "N -1.704 0.463 0.057", "F -0.368 -0.885 -1.624", "N 0.969 0.310 0.286", "Si 1.763 0.864 -1.208", "F -1.934 -2.067 -0.081", "F -0.679 -1.012 1.803", "O -0.709 2.518 1.111", "H 0.493 -3.009 0.914", "H 0.670 -2.917 -0.711", "H -2.567 0.242 0.558", "H -1.994 0.683 -0.898", "H 1.642 -0.162 0.897", "H 0.786 1.620 -2.015", "H 2.333 -0.286 -1.936", "H 2.871 1.778 -0.829", "H 0.610 1.132 0.808", "H -1.232 1.553 0.616", "H -1.039 2.565 2.020"], "intermediate 5": ["N 0.503 1.449 -0.522", "Si 0.616 0.588 1.090", "N 2.177 -0.186 0.647", "F 1.290 1.919 1.948", "N -0.455 -1.032 0.272", "Si -2.223 -0.863 0.146", "F 0.559 -0.331 2.558", "F -0.983 1.165 1.492", "O -0.009 -0.144 -2.622", "H -0.184 2.203 -0.506", "H 0.199 0.498 -1.846", "H 0.793 -0.149 -3.165", "H 2.392 -1.050 1.143", "H -0.052 -1.201 -0.656", "H -2.820 -0.884 1.496", "H -2.751 -2.030 -0.610", "H -2.559 0.359 -0.609", "H -0.201 -1.843 0.843", "H 1.394 1.893 -0.753", "H 2.314 -0.362 -0.347"], "saddle 6": ["N -1.913 -1.667 1.671", "Si -1.025 -0.455 0.745", "N -0.078 -1.491 -0.389", "F -2.135 -0.141 -0.517", "N 0.053 1.523 -0.457", "Si 1.585 2.026 0.197", "F -1.698 0.878 1.569", "F 0.386 -0.242 1.695", "O 1.269 -0.426 -2.494", "H -2.238 -1.376 2.592", "H -1.456 -2.572 1.766", "H 0.769 -0.818 -1.698", "H -0.684 -2.130 -0.905", "H -0.700 2.208 -0.378", "H 2.538 0.894 0.160", "H 2.210 3.144 -0.571", "H 1.383 2.508 1.582", "H 0.091 1.196 -1.424", "H 1.029 -0.994 -3.240", "H 0.613 -2.064 0.097"], "the products' complex": ["N -1.588 0.263 -0.371", "Si -0.341 1.498 -1.306", "N 0.069 2.154 0.224", "F -1.696 2.058 -2.086", "N 0.074 -1.763 1.085", "Si 1.579 -1.243 1.748", "F 0.606 2.660 -2.115", "F -0.062 -2.175 -1.664", "O 0.399 0.247 -2.078", "H -2.293 0.770 0.172", "H -2.100 -0.329 -1.030", "H -1.091 -0.379 0.278", "H 0.795 2.858 0.317", "H 0.068 -2.085 0.098", "H 1.335 -0.390 2.941", "H 2.285 -0.455 0.709", "H 2.494 -2.339 2.185", "H -0.523 -2.357 1.661", "H 0.171 -0.728 -1.886", "H -0.181 1.738 1.116"], "saddle 7": ["N 1.754 -2.055 -0.500", "Si 0.787 -0.640 -0.693", "N 0.170 0.001 -2.170", "F 2.205 0.350 -0.822", "N 0.354 0.244 0.856", "Si -0.595 -0.594 2.093", "F -2.961 1.824 -0.799", "F -0.668 -1.582 -0.478", "O -0.925 2.329 0.259", "H 1.349 -2.985 -0.534", "H 2.747 -2.053 -0.709", "H -0.380 2.842 -0.357", "H 0.593 0.809 -2.615", "H 1.204 0.645 1.264", "H -0.386 0.148 3.363", "H -2.032 -0.537 1.750", "H -0.161 -1.994 2.299", "H -0.801 -0.124 -2.438", "H -1.959 2.072 -0.297", "H -0.294 1.301 0.525"], "intermediate 6": ["N 0.359 0.296 2.582", "Si -0.236 -0.174 1.046", "N -1.119 -1.601 0.590", "F -1.701 0.699 1.272", "N 0.177 1.042 -0.319", "Si 1.891 1.185 -0.846", "F 1.254 -0.975 0.664", "F -1.043 0.762 -2.565", "O -1.520 -1.771 -2.256", "H 1.228 -0.065 2.963", "H -0.222 0.755 3.275", "H -0.637 -2.493 0.687", "H -2.079 -1.681 0.921", "H -0.168 1.960 -0.009", "H 2.236 0.028 -1.691", "H 1.955 2.425 -1.657", "H 2.779 1.327 0.324", "H -0.398 0.869 -1.231", "H -1.359 -0.812 -2.473", "H -1.395 -1.776 -1.276"], "saddle 8": ["N 0.471 -0.277 -2.025", "Si -0.752 0.674 -1.380", "N -2.296 0.104 -0.989", "F -0.122 1.699 -0.281", "N -0.161 -1.013 0.816", "Si -0.449 -0.279 2.354", "F -1.133 1.722 -2.577", "F 2.441 -1.301 -0.234", "O 2.801 1.176 0.324", "H 0.498 -0.494 -3.018", "H 1.199 -0.743 -1.469", "H -2.470 -0.527 -0.215", "H -3.114 0.661 -1.226", "H 0.824 -1.187 0.553", "H -1.830 0.270 2.388", "H 0.528 0.818 2.541", "H -0.325 -1.201 3.521", "H -0.706 -1.849 0.601", "H 2.686 0.200 0.109", "H 1.911 1.544 0.207"], "intermediate 7": ["N 0.043 -1.316 -0.209", "Si 0.051 0.642 -0.297", "N -1.724 0.519 -1.109", "F 0.694 0.500 -1.873", "N 1.660 0.728 0.478", "Si 2.008 0.826 2.144", "F -0.742 0.645 1.224", "F -0.146 2.336 -0.471", "O -2.366 -2.162 -1.281", "H -0.813 -1.771 -0.628", "H 0.863 -1.687 -0.695", "H -1.732 0.983 -2.020", "H -2.064 -0.473 -1.255", "H 2.450 0.841 -0.152", "H 1.525 -0.352 2.923", "H 1.444 2.021 2.841", "H 3.487 0.889 2.321", "H -2.338 -2.540 -2.172", "H 0.118 -1.628 0.762", "H -2.418 0.999 -0.532"], "saddle 9": ["N -1.351 -0.337 1.258", "Si -0.525 0.823 0.126", "N -1.581 1.324 -1.084", "F -0.436 2.118 1.115", "N 1.083 0.366 -0.096", "Si 2.474 0.830 0.825", "F -1.281 -2.776 0.599", "F 1.566 -1.309 -2.191", "O -0.915 -1.395 -1.594", "H -0.922 -0.292 2.191", "H -1.318 -1.405 0.968", "H -2.341 -0.096 1.389", "H -1.721 2.317 -1.257", "H 1.300 -0.263 -0.907", "H 2.183 0.790 2.281", "H 3.566 -0.124 0.513", "H 2.954 2.204 0.511", "H -1.023 -2.064 -0.874", "H 0.045 -1.448 -1.879", "H -1.757 0.740 -1.895"], "saddle 10": ["N -0.430 2.590 -0.262", "Si -0.318 0.924 0.196", "N -0.555 0.260 1.791", "F -2.009 0.686 -0.178", "N 0.093 -0.322 -0.979", "Si -0.981 -1.025 -2.127", "F 1.405 1.155 0.555", "F 0.314 -2.501 0.969", "O 2.932 -0.957 1.336", "H 0.297 3.252 -0.012", "H -1.336 3.038 -0.367", "H -1.496 0.200 2.170", "H 0.123 0.445 2.525", "H 1.084 -0.434 -1.187", "H -2.024 -1.882 -1.503", "H -0.171 -1.899 -3.021", "H -1.685 -0.046 -3.001", "H 0.060 -1.615 0.713", "H 2.295 -1.689 1.321", "H 2.400 -0.180 1.058"]}, "run_times": ["search by a learned potential (OrbMol-v2) plus a model of solvation, 3 runs (6 to 20 atoms): 59 to 1,149 s each on 16 vCPUs (AMD EPYC, Intel Xeon).", "convergence of saddles, with the descents to their ends, by B3LYP-D4 in C-PCM water, in PySCF, 16 runs (20 atoms): 86 to 469 s each on 8 vCPUs (AMD EPYC, Intel Xeon).", "relaxation of the lowest candidates by B3LYP-D4 in C-PCM water, in PySCF, 10 runs (20 atoms): 38 to 296 s each on 8 vCPUs (AMD EPYC, Intel Xeon).", "vibrations by B3LYP-D4 in C-PCM water, in PySCF, 20 runs (14 to 20 atoms): 147 to 534 s each on 16 vCPUs (AMD EPYC, Intel Xeon).", "def2-TZVPD single points in PySCF, in four functionals in SMD water, and in ωB97M-V also in C-PCM and a vacuum, 26 runs (2 to 20 atoms): 11 to 489 s each on 4 vCPUs (AMD EPYC, Intel Xeon).", "relaxation of the lowest candidates by B3LYP-D4 in C-PCM water, in PySCF, 7 runs (2 to 14 atoms): 12 to 169 s each on 4 vCPUs (AMD EPYC, Intel Xeon).", "search by a learned potential (OrbMol-v2) plus a model of solvation, 4 runs (2 to 9 atoms): 11 to 308 s each on 4 vCPUs (AMD EPYC).", "vibrations by B3LYP-D4 in C-PCM water, in PySCF, 6 runs (2 to 9 atoms): 7 to 103 s each on 4 vCPUs (AMD EPYC)."]}